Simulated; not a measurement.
{"formula": "La2GeI2", "space_group": "P-3m1", "property": "large polarons", "method": {"name": "r²SCAN+rVV10, by Fröhlich's model and Feynman's solution of it, from the band masses, the Born charges and the vibrations at Γ, with the response to a field in r²SCAN", "program": "dft", "known_error": "In our tests on six simple semiconductors and halides, the electrons' coupling lay within 20% of the value that follows from measurements in five (listed by Devreese, arXiv:cond-mat/0004497) and was half of it in CuCl (whose measured phonon we took from memory), and holes, edges of d or f bands and compounds of Pb, Bi or Po weren't tested."}, "notes": ["Spin–orbit coupling is left out. Where an edge is made of the levels of I, other than s levels, it can change that carrier's mass severalfold, and the other values change with the mass.", "Masses are in electron masses, at the polar phonons' energy from each band edge, and α is the Fröhlich coupling. The model leaves out short-range forces, which can trap a carrier whatever its α."], "caution": "Some of these results are doubtful; see the notes after them.", "structure": {"cell": {"a": 4.471, "c": 10.877}, "sites": [["La", "2d", "1/3", "2/3", 0.1544], ["Ge", "1a", 0, 0, 0], ["I", "2d", "1/3", "2/3", 0.6564]], "relaxed_in": "r²SCAN+rVV10", "starting_structure": "a measured one from the Crystallography Open Database"}, "values": {"electron_frohlich_coupling": 0.974, "electron_polaron_binding_meV": 20, "electron_polaron_mass_m_e": 0.46, "hole_frohlich_coupling": null, "hole_polaron_binding_meV": null, "hole_polaron_mass_m_e": null, "mean_longitudinal_polar_phonon_meV": 20}, "ground_state": {"method": "r²SCAN+rVV10", "program": "dft", "energy_above_hull_meV_per_atom": 0, "magnetic_order": "none"}, "notes_on_the_results": {"notes": ["ε∞ is 10.49 and ε₀ is 25.7, and 1/ε∞ − 1/ε₀, as a mean over directions, is 0.0547. The longitudinal polar modes that screen most lie between 17 and 24 meV.", "Electrons, at M: the conductivity mass is 0.37, and α uses ⟨√m⟩² = 0.46. Summed over the polar modes, α is 0.97, and with a mean phonon of 20 meV the length √(ħ/2mω) is 20.2 Å. The polaron is bound by 20.0 meV, and its mass is 0.46. With the band's anisotropy, the coupling is taken to add to the polaron's mass as α = 1.23 would in a round band. By direction and band, the masses run from about 0.17 to 1.7 or more, so one mass stands for them only roughly.", "Holes, at Γ: the conductivity mass is 1.9, and α uses ⟨√m⟩² = 1.8, over 2 bands. Summed over the polar modes, α is 1.92, and with a mean phonon of 20 meV the length √(ħ/2mω) is 10.3 Å. The polaron is bound by 39.9 meV, and its mass is 2.9. With the band's anisotropy, the coupling is taken to add to the polaron's mass as α = 2.23 would in a round band. The bands' mixing, which is left out, would make the polaron heavier. By direction and band, the masses run from about 0.38 to 7.3 or more, so one mass stands for them only roughly. None of these numbers for the holes counts as a value, since in r²SCAN+rVV10 another valley at L, or a flat stretch of the band, lies within 0.05 eV of their edge, and the model leaves that out.", "With so narrow a calculated gap, ε∞ and a light band's mass can be far off, and the polarons' values with them.", "The remaining notes are on the crystal's structure and ground state.", "At its size, the gap in r²SCAN+rVV10 is typically 20 to 40% too narrow, by our tests, and can be under half the real one."]}, "run_times": {"this_property": ["r²SCAN+rVV10 finite-difference Γ-point phonons with their ground state (5 atoms, 243 k-points): 20 s on 16 vCPUs (AMD EPYC).", "r²SCAN DFPT permittivity and Born charges with their ground state (5 atoms, 243 k-points, further k-points of its own for the field's response): 35 s on 16 vCPUs (AMD EPYC).", "r²SCAN+rVV10 single point with band energies, 4 runs (5 atoms, 144 k-points): from 10 s (bands at 5 k-points) to 23 s (bands at 98 k-points) on 4 vCPUs (Intel Xeon), summing to 64 s.", "Together these used 19 vCPU-minutes."]}}